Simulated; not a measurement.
{"formula": "Ge3Te2Se", "space_group": "P-3m1", "property": "spin–orbit splittings at the band edges", "method": {"name": "r²SCAN with spin–orbit coupling", "program": "dft", "known_error": "In our tests on 11 semiconductors with no atom heavier than tellurium, r²SCAN's split-off energies were typically 5% under the measured ones (in Carrier and Wei, arXiv:cond-mat/0403409), while its gaps are usually too narrow, and its spin splittings have had only one test against measurement (Sakano et al., arXiv:1205.3005)."}, "notes": ["The bands, and so the gap, were made self-consistent with spin–orbit coupling, with no atom moved.", "The remaining notes are on the crystal's structure and ground state.", "With spin–orbit coupling a gap in r²SCAN+rVV10 is usually too narrow, so it needn't be nearer the real one than the gap without."], "caution": "The crystal's structure or ground state is in some doubt; see the notes after the results.", "values": {"r²SCAN_gap_without_the_coupling_eV": 0.15, "r²SCAN_gap_with_the_coupling_eV": 0.0}, "structure": {"cell": {"a": 4.118, "c": 10.044}, "sites": [["Ge", "1a", 0, 0, 0], ["Ge", "2d", "1/3", "2/3", 0.3473], ["Te", "2d", "1/3", "2/3", 0.8261], ["Se", "1b", 0, 0, 0.5]], "relaxed_in": "r²SCAN+rVV10", "starting_structure": "a calculated one from the Materials Project"}, "ground_state": {"method": "r²SCAN+rVV10", "program": "dft", "energy_above_hull_meV_per_atom": 64, "magnetic_order": "none"}, "notes_on_the_results": {"notes": ["With the coupling any gap is under 0.05 eV in this functional, so there are no band edges to tell of.", "HSE06 with the coupling keeps a gap, of 0.27 eV.", "The remaining notes are on the crystal's structure and ground state.", "Another structure of this formula, one from OQMD in space group P3m1, lies 19 meV per atom below the crystal.", "In r²SCAN+rVV10, a gap as narrow as this crystal's is often half the real one, or less."]}, "run_times": {"this_property": ["r²SCAN single point, 2 runs (6 atoms): 5 s (72 k-points) and 6 s (243 k-points) on 4 vCPUs.", "r²SCAN single point with band energies, 3 runs (6 atoms, 144 k-points): from 6 s (bands at 27 k-points) to 11 s (bands at 112 k-points) on 4 vCPUs, summing to 25 s.", "r²SCAN+SOC single point with band energies (6 atoms, 144 k-points, with a search for the band edges over many further k-points): 10 s on 16 vCPUs (AMD EPYC).", "Together these used 5.1 vCPU-minutes."]}}